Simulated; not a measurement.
{"formula": "CaPd5Au2", "space_group": "I4/mmm", "property": "band gap", "method": {"name": "HSE06, without phonons or spin–orbit coupling", "program": "dft", "known_error": "In our tests HSE06 closed several narrow gaps, of up to 0.3 eV, and an optical one of 0.75 eV. A zero can also be false where the real crystal has a lower symmetry."}, "structure": {"cell": {"a": 5.784, "c": 7.867}, "sites": [["Ca", "2a", 0, 0, 0], ["Pd", "2b", 0, 0, 0.5], ["Pd", "8f", 0.25, 0.25, 0.25], ["Au", "4c", 0, 0.5, 0]], "relaxed_in": "r²SCAN", "starting_structure": "a guess, made by putting other elements into another crystal's structure, and relaxing or resizing it with learned potentials"}, "values": {"band_gap_eV": 0.0, "band_gap_with_spin_orbit_eV": null}, "ground_state": {"method": "r²SCAN", "program": "dft", "energy_above_hull_meV_per_atom": 0, "band_gap_eV": 0.0, "band_gap_with_spin_orbit_eV": 0.0, "magnetic_order": "none"}, "notes_on_the_results": {"notes": ["HSE06 with spin–orbit coupling wasn't run, since so plain a metal would have no gap with it either."]}, "run_times": {"this_property": ["HSE06 single point with band energies (8 atoms, 5×5×5 k-mesh, bands at 9 k-points): 24 s on 16 vCPUs (AMD EPYC)."]}}